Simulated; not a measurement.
{"formula": "Ca5P3F", "space_group": "P6_3/mcm", "property": "Bader charges", "method": {"name": "r²SCAN, with Bader's analysis of the density", "program": "our DFT code", "known_error": "In our tests on over 100 crystals, our DFT code's and VASP's mean charges of an element differed by 0.01 e in the median, and by about 0.3 e at most, in perchlorates, where our DFT code's match a calculation with all the electrons."}, "notes": ["Sites are numbered by element in the order of the structure's list, and are given only where an element's atoms differ by 0.05 e or more.", "A Bader charge is not an oxidation state: in a salt it's usually smaller, and in an alloy it also counts how the atoms share the space.", "Our own script averages the atoms' charges, and gives any maximum of the density on a bond between two like atoms of a non-metal or metalloid to those atoms."], "values": {"mean_charges_e": {"Ca": 1.42, "P": -2.06, "F": -0.91}, "charges_of_unlike_sites_e": {"Ca1": 1.38, "Ca2": 1.45}, "mean_basin_volumes_Å3": {"Ca": 13.8, "P": 35.8, "F": 14.9}}, "structure": {"cell": {"a": 8.237, "c": 6.509}, "sites": [["Ca", "4d", "1/3", "2/3", 0], ["Ca", "6g", 0.2468, 0, 0.25], ["P", "6g", 0.6086, 0, 0.25], ["F", "2b", 0, 0, 0]], "relaxed_in": "r²SCAN", "starting_structure": "a calculated one from the Open Quantum Materials Database"}, "ground_state": {"method": "r²SCAN", "program": "our DFT code", "energy_above_hull_meV_per_atom": 0, "magnetic_order": "none"}, "notes_on_the_results": {"notes": ["The remaining notes are on the crystal's structure and ground state.", "At its size, the gap in r²SCAN is typically 20 to 40% too narrow, by our tests, and can be under half the real one."]}, "run_times": {"this_property": ["Our DFT code, r²SCAN single point with Bader charges (18 atoms, 150 k-points): 17 s on 4 vCPUs (AMD EPYC)."]}}